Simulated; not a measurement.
{"formula": "Hf3Pd3Sb4", "space_group": "I-43d", "property": "elastic stiffness", "method": {"name": "r²SCAN, from the stresses under strains of about 1% with the atoms relaxed, at 0 K", "program": "dft", "known_error": "In our tests of r²SCAN on semiconductors and insulators without moments, the bulk modulus was typically 6% from the measured one (167 crystals), and the shear modulus 4%, mostly too high (57)."}, "notes": ["The constants are the independent ones, in Voigt's notation.", "The first three moduli are a polycrystal's, as Hill's means of Reuss's and Voigt's bounds, and they give the sound speeds and the Debye temperature. The hydrostatic bulk modulus is a single crystal's, in the limit of zero pressure. The minimum conductivity is Cahill's estimate of what vibrations alone would carry in the same solid fully disordered, at high temperature, and isn't the crystal's.", "An elastically stable crystal can still have unstable vibrations.", "The values leave out spin–orbit coupling."], "caution": "The crystal's structure or ground state is in some doubt; see the notes after the results.", "values": {"bulk_modulus_GPa": 128, "shear_modulus_GPa": 49.9, "young_modulus_GPa": 133, "poisson_ratio": 0.33, "elastically_stable": true, "elastic_constants_GPa": {"C11": 201, "C12": 92.1, "C44": 47.2}, "density_g_per_cm3": 10.8, "hydrostatic_bulk_modulus_GPa": 128, "bulk_modulus_bounds_GPa": [128, 128], "shear_modulus_bounds_GPa": [49.8, 50.1], "universal_anisotropy_index": 0.03, "bulk_over_shear_modulus": 2.57, "young_moduli_along_x_y_z_GPa": [143, 143, 143], "linear_compressibilities_along_x_y_z_per_TPa": [2.6, 2.6, 2.6], "longitudinal_sound_speed_km_per_s": 4.25, "transverse_sound_speed_km_per_s": 2.15, "mean_sound_speed_km_per_s": 2.41, "debye_temperature_K": 262, "minimum_lattice_thermal_conductivity_W_per_m_K": 0.63}, "structure": {"cell": {"a": 9.375}, "sites": [["Hf", "12a", 0.375, 0, 0.25], ["Pd", "12b", 0.875, 0, 0.25], ["Sb", "16c", 0.09, 0.09, 0.09]], "relaxed_in": "r²SCAN", "starting_structure": "a calculated one from the Alexandria database"}, "ground_state": {"method": "r²SCAN", "program": "dft", "energy_above_hull_meV_per_atom": 91, "magnetic_order": "none"}, "notes_on_the_results": {"notes": ["The remaining notes are on the crystal's structure and ground state.", "Without spin–orbit coupling, a narrow gap in r²SCAN of a compound of Sb, Te, Hg or Tl can be too wide as well as too narrow."]}, "run_times": {"this_property": ["r²SCAN relaxation in a fixed cell for the elastic constants, 3 runs (20 atoms, 5×5×5 k-mesh): from 20 s (1 step) to 98 s (4 steps) on 16 vCPUs (Intel Xeon), summing to 3.4 min."]}}